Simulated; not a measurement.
{"formula": "C20H10Cl2N2O2", "space_group": "P-1", "property": "refractive index and optical absorption", "method": {"name": "r²SCAN+rVV10 by independent particles, moved to HSE06's gap, without excitons, local fields, phonons or spin–orbit coupling", "program": "dft", "known_error": "In our tests on three crystals of molecules or rare-gas atoms the refractive index was 6 to 9% too high, partly because their relaxed cells are denser than the measured ones."}, "notes": ["Local fields, which are strong in a molecule or a molecular ion, would lower the index most along its bonds, and can halve the birefringence, though they hardly changed a carbonate's.", "The onsets rest on HSE06's gap, which is too narrow in such crystals, and leave out excitons, which lower a real edge and so take back much of that error, or reverse it. In our two tests, that gap lay 0.3 and 0.4 eV above the measured edge of absorption.", "Coordinates of k are in the reciprocal axes of the conventional cell."], "caution": "The crystal's structure or ground state is in some doubt; see the notes after the results.", "structure": {"cell": {"a": 3.743, "b": 5.739, "c": 16.68, "alpha": 95.91, "beta": 95.17, "gamma": 89.54}, "sites": [["C", "2i", 0.0031, 0.2528, 0.2167], ["C", "2i", 0.0297, 0.8611, 0.714], ["C", "2i", 0.0592, 0.121, 0.4338], ["C", "2i", 0.1275, 0.2435, 0.3642], ["C", "2i", 0.1284, 0.0955, 0.5778], ["C", "2i", 0.1354, 0.8475, 0.8577], ["C", "2i", 0.1836, 0.214, 0.5114], ["C", "2i", 0.211, 0.0784, 0.7212], ["C", "2i", 0.3062, 0.0664, 0.8661], ["C", "2i", 0.343, 0.1799, 0.7986], ["H", "2i", 0.14, 0.4198, 0.2237], ["H", "2i", 0.3278, 0.3786, 0.5201], ["H", "2i", 0.3967, 0.3407, 0.6592], ["H", "2i", 0.4099, 0.1444, 0.9254], ["H", "2i", 0.4756, 0.3488, 0.8051], ["O", "2i", 0.3131, 0.4245, 0.3716], ["N", "2i", 0.2558, 0.1873, 0.6542], ["Cl", "2i", 0.0918, 0.7038, 0.943]], "relaxed_in": "r²SCAN+rVV10", "starting_structure": "a measured one from the Crystallography Open Database"}, "values": {"refractive_index_at_long_wavelengths": 2.07, "electronic_permittivity": 4.4, "refractive_index_at_589_nm": 2.35, "refractive_index_at_589_nm_by_polarisation": {"at 34° from a": 1.6, "at 54° from c": 2.63, "at 37° from c": 2.77}, "birefringence_at_long_wavelengths": 0.863, "birefringence_at_589_nm": 1.174, "abbe_number": null, "onset_of_direct_absorption_at_1_per_μm_eV": 1.94, "onset_above_band_gap_eV": 0.04, "onset_of_direct_absorption_at_10_per_μm_eV": 2.31, "direct_absorption_at_589_nm_per_μm": 5.4, "efficiency_of_an_ideal_solar_cell_0.5_μm_thick_by_direct_absorption_percent": 19.0}, "ground_state": {"method": "r²SCAN+rVV10", "program": "dft", "energy_above_hull_meV_per_atom": 247, "magnetic_order": "none"}, "notes_on_the_results": {"notes": ["Every transition is moved up by 0.56 eV, which makes the least direct gap 1.94 eV, as in HSE06. The band gap in HSE06 is 1.91 eV, and without phonons nothing is absorbed between the two.", "The transition across r²SCAN+rVV10's least direct gap, at the zone-boundary point k = (0.5, 0.5, −0.5), is weak: its Kane energy 2|p|²/m is 0.22 eV, as a mean over polarisations. The first transition at that point whose mean Kane energy is 1 eV or more lies 1.88 eV higher.", "Some polarisation reaches 1 per μm at 1.94 eV, but from 2.66 to 3.03 eV none does, and only at 3.08 eV do they all. The first polarisation lies at 23° from b and the last at 33° from b, 27° apart. In between, the strongest absorption falls back to 0.00 per μm, at 2.78 eV.", "Up to 9 eV, the mean ε₂, smoothed by 0.1 eV, has 5 peaks, of which the lowest in energy and the most prominent are 2.1 at 2.3 eV, 12 at 3.9 eV, 2.6 at 5.3 eV and 2.6 at 5.9 eV.", "Light of 589 nm lies above the direct gap, so the index there is the real part of a complex one, which we haven't tested and which can change fast with the wavelength. The mean index doesn't rise from 656 nm to 486, where it is 2.36 and 1.86, so it has no Abbe number.", "The mean indices, the absorption, its onsets and the efficiency are from n and k averaged over the three principal polarisations, whose permittivities are the eigenvalues of the complex tensor. The electronic permittivity is the mean of those eigenvalues in the static limit, and so needn't be the mean index squared. At 589 nm the three polarisations have indices of 1.61, 2.68 and 2.76, and coefficients 4πk/λ of 0.18, 0.26 and 16 per μm. The principal polarisations aren't all linear here, so their indices differ from those of linear ones, which give the birefringence. The onsets that are given for single polarisations are for linear ones, which needn't be these. Where the polarisations differ much, a real film or powder can be far from their mean, depending on its grains' size and orientation.", "Sunlight (AM1.5G) offers 16.8 mA/cm² above the band gap of 1.91 eV, of which a film 500 nm thick on a mirror, with no reflection at its front, absorbs 12.9. With only the radiative loss of a perfect absorber with that gap, a film's efficiency would be 19.0%.", "The remaining notes are on the crystal's structure and ground state.", "In our tests on crystals of molecules, so narrow a gap in r²SCAN+rVV10 was typically 25 to 40% narrower than HSE06's, which may itself be too narrow."]}, "run_times": {"this_property": ["HSE06 single point with band energies (36 atoms, 60 k-points, bands at 7 k-points): 68 s on 32 vCPUs (AMD EPYC).", "r²SCAN+rVV10 single point with independent-particle optics (36 atoms, 56 k-points, 28-point k-mesh for the optics, 150 bands, k·p interpolation between the k-points): 46 s on 16 vCPUs (Intel Xeon).", "r²SCAN+rVV10 single point with independent-particle optics (36 atoms, 56 k-points, 1 k-point for the optics, 44 empty bands): 21 s on 16 vCPUs (Intel Xeon).", "Together these used 54 vCPU-minutes."]}}